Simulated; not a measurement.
{"material": "amorphous SiO₂/largely crystalline HfO₂ with an oxide layer of 75% Cs and 25% Ga", "family": "dipole layers between amorphous silica and largely crystalline hafnia", "design": {"dopant": "Ga", "codopant": "Cs", "share": 75}, "added_cations_1e14_per_cm2": {"Cs": 5.44, "Ga": 1.81}, "method": "Learned potentials made this structure. NEP89 quenched the two films, and PET-MAD relaxed them, and then, with every mass set to 25 u, melted the middle of the stack at 5000 K, held it at 3200 K for 4.5 ps, cooled it to 1400 K in 9 ps and then to 100 K, and relaxed it. r²SCAN at 500 eV (PAW, Γ point, dipole correction) then relaxed it for up to 12 steps, towards 0.12 eV/Å. Atoms tagged 0 stayed where the potentials put them, and those tagged 2 moved as one body. The undoped stacks' and crystalline oxides' values were calculated beforehand in the DFT code, with the same PAW files. A threshold shift is the vacuum step of a blank, which is the same stack with a layer of HfO₂, less this stack's.", "check_against_measurements": "This method missed its check: for six elements, differences between mean shifts were 0.32 V off, where 0.25 was allowed and predicting no change gives 0.44. That supports a large change's direction, and not its size. The other quantities are unchecked. No measured shift was compared for Cs. No measured shift was compared for Ga.", "limits": "There is no silicon channel, gate metal or fixed charge, and the layer was put at the interface by hand. The potentials have no explicit long-range electrostatics. PET-MAD's energies favour large dipoles more than r²SCAN's do, so it probably exaggerates differences between layers. The slab's free faces can set its gap. The melt's height is fixed by an assumed volume for each oxide, which the added thickness mostly repeats.", "note": "This is one small glass. Its step scatters from glass to glass by 0.6 to 1.2 V, depending on the layer, so only the mean of many is a prediction. A state's shares are as the DFT code divides it among the atoms, and another division would give other shares.", "zero_of_the_shifts": "The blank only adds HfO₂ to HfO₂, which should shift nothing, yet its vacuum step lies 0.26 ± 0.05 V from that of the stack with no layer, for an unknown cause. So the zero of these shifts is unsure by about that much, and those from the blank were mostly more negative than the measured ones.", "threshold_shift_of_all_cells_V": {"mean": -1.679, "standard_error": 0.126, "cells": 123, "mean_from_the_stack_with_no_layer": -1.419}, "r2SCAN": {"vacuum_step_hafnia_less_silica_eV": -1.617, "slab_gap_eV": 2.781, "highest_filled_state_shares": {"O": 0.94, "Si": 0.05, "Hf": 0.0, "Cs": 0.0, "Ga": 0.0}, "lowest_empty_state_shares": {"O": 0.39, "Si": 0.0, "Hf": 0.6, "Cs": 0.0, "Ga": 0.0}, "threshold_shift_V": -0.043, "largest_force_left_eV_per_angstrom": 0.09, "dopants": {"Cs": {"effective_coordination_number": 6.39, "oxygen_bond_angstrom": 3.198, "share_of_its_oxygens_on_Si": 0.71, "share_of_its_oxygens_on_Hf": 0.34}, "Ga": {"effective_coordination_number": 4.44, "oxygen_bond_angstrom": 1.903, "share_of_its_oxygens_on_Si": 0.33, "share_of_its_oxygens_on_Hf": 0.67}}, "Si_O_Si_bridges": 44, "oxygens_on_one_Si": 8, "O_O_bonds": 0}, "structure_from_the_learned_potentials": {"cell_angstrom": [10.5, 10.5, 30.0], "elements": "O O O O O O Si O O O O Si O Si O O O O O O Si Si O O O Si O O Si Si O O Si O O O Si Si O O O Si O Si O Si O O O O O Si Si Si O O Si Si O Si O Si O Si O O O Si O O O Si O Hf Hf O O Hf O Hf Hf O O Hf O O Hf O O O O O Hf Hf Hf O O O O O O Hf O Hf O O O Hf O Hf O Hf Hf Hf O O Hf O O O O O O Hf O O O O O O O O Hf O O O Hf Hf O O Hf Hf O O O O O Cs Cs Cs Ga Ga O Cs Cs O Cs O", "tags": "01110010100100101010101110010100001011001011010001100111001001001101110112221122112222222111111122212222122211122111112121111222112112212122211111111111111111", "positions_angstrom": [[5.513, 0.102, 5.702], [9.771, 0.695, 10.098], [10.282, 6.474, 12.369], [6.192, 7.131, 10.636], [1.048, 9.253, 6.466], [4.401, 6.578, 8.591], [4.317, 3.416, 9.877], [0.268, 1.223, 5.661], [5.771, 1.011, 13.015], [9.171, 1.807, 7.647], [7.974, 6.078, 5.533], [4.712, 2.136, 13.595], [6.774, 4.021, 6.512], [9.333, 6.546, 8.275], [8.073, 0.583, 12.119], [2.059, 8.61, 8.78], [9.737, 8.209, 14.318], [5.366, 3.629, 8.593], [9.488, 8.961, 11.686], [2.837, 3.448, 9.153], [5.107, 7.673, 9.55], [8.251, 4.642, 6.312], [4.173, 1.846, 10.492], [7.851, 7.119, 12.708], [4.207, 2.055, 15.168], [6.03, 10.327, 8.716], [4.247, 4.987, 6.548], [6.303, 0.156, 10.284], [10.263, 1.562, 8.8], [2.455, 8.834, 10.309], [8.074, 7.434, 7.72], [4.642, 2.486, 6.294], [9.298, 1.867, 6.027], [9.106, 3.44, 5.59], [0.141, 0.648, 12.767], [2.879, 0.58, 6.201], [6.557, 0.095, 11.904], [0.443, 6.466, 10.9], [4.71, 0.629, 8.176], [7.489, 8.835, 5.606], [3.32, 1.578, 12.911], [4.408, 0.924, 6.586], [1.508, 7.714, 11.024], [2.872, 1.383, 11.351], [7.22, 0.104, 7.663], [4.016, 3.324, 16.254], [5.75, 8.758, 8.479], [9.016, 5.047, 7.701], [2.831, 7.26, 6.645], [1.672, 2.462, 11.197], [2.412, 10.33, 10.965], [1.318, 0.357, 6.582], [1.547, 7.996, 7.372], [1.489, 3.571, 10.03], [1.2, 5.079, 10.574], [9.648, 6.572, 9.862], [7.268, 7.373, 6.287], [4.265, 6.544, 6.969], [6.176, 9.09, 12.424], [5.257, 3.793, 6.98], [1.049, 0.831, 8.119], [6.347, 7.461, 12.243], [5.643, 7.14, 6.326], [7.098, 10.354, 6.051], [4.695, 4.403, 11.014], [4.0, 8.39, 10.501], [0.276, 7.023, 7.655], [9.63, 0.128, 11.699], [5.315, 6.684, 13.226], [0.163, 3.087, 9.232], [8.124, 0.929, 5.389], [9.369, 7.79, 12.85], [0.292, 2.091, 18.802], [0.415, 1.816, 24.18], [0.415, 7.071, 24.178], [5.668, 2.969, 24.602], [7.691, 2.358, 18.915], [5.829, 3.414, 19.087], [9.169, 8.221, 24.603], [9.166, 9.656, 23.074], [0.386, 0.714, 20.456], [0.191, 9.925, 18.828], [2.16, 8.219, 24.604], [7.415, 7.072, 24.183], [7.415, 0.567, 22.594], [3.914, 0.567, 22.592], [2.165, 4.405, 23.082], [5.666, 8.22, 24.611], [9.166, 5.778, 24.552], [5.728, 4.67, 20.943], [5.553, 8.061, 17.429], [8.202, 7.342, 17.966], [5.367, 8.93, 19.214], [2.077, 8.936, 18.774], [9.16, 8.605, 19.234], [9.158, 9.84, 20.943], [7.419, 3.293, 22.787], [3.915, 5.818, 22.596], [0.418, 5.81, 22.599], [4.795, 5.351, 18.561], [0.417, 3.284, 22.789], [3.915, 7.069, 24.183], [5.662, 0.529, 24.548], [2.164, 9.654, 23.073], [5.377, 3.138, 17.149], [0.415, 8.534, 22.78], [2.168, 5.776, 24.553], [5.667, 4.409, 23.077], [3.86, 10.323, 18.914], [3.848, 1.056, 20.534], [6.628, 5.654, 15.653], [5.665, 9.657, 23.079], [9.169, 4.407, 23.08], [7.484, 5.911, 20.539], [6.004, 7.214, 20.198], [9.138, 4.582, 20.923], [1.911, 3.312, 19.014], [5.611, 9.956, 20.987], [2.163, 2.966, 24.61], [5.778, 1.895, 20.535], [3.916, 3.292, 22.792], [1.982, 2.03, 20.664], [2.246, 5.034, 20.543], [4.148, 5.984, 20.315], [3.939, 4.731, 15.423], [9.164, 0.526, 24.547], [3.916, 8.54, 22.794], [0.415, 0.56, 22.595], [9.072, 7.146, 20.651], [0.66, 7.438, 19.222], [7.414, 5.819, 22.599], [9.214, 1.86, 20.866], [6.454, 6.314, 17.479], [9.166, 2.968, 24.607], [5.663, 5.778, 24.551], [3.868, 2.86, 19.437], [7.416, 1.823, 24.176], [0.292, 5.909, 20.418], [7.414, 8.541, 22.792], [2.164, 0.524, 24.545], [3.914, 1.819, 24.178], [7.475, 0.79, 20.462], [2.093, 9.981, 20.889], [3.57, 7.753, 19.637], [5.592, 3.512, 13.543], [7.374, 9.794, 19.021], [0.17, 4.575, 18.925], [7.297, 9.257, 15.383], [2.8, 8.35, 13.917], [1.196, 0.862, 15.399], [9.302, 3.173, 19.498], [5.364, 5.197, 14.337], [2.613, 3.195, 17.106], [7.576, 4.079, 10.923], [0.385, 6.36, 16.24], [2.122, 8.758, 16.928], [7.831, 2.806, 15.595], [7.348, 4.914, 18.794]]}, "structure_after_r2SCAN": {"cell_angstrom": [10.5, 10.5, 30.0], "elements": "O O O O O O Si O O O O Si O Si O O O O O O Si Si O O O Si O O Si Si O O Si O O O Si Si O O O Si O Si O Si O O O O O Si Si Si O O Si Si O Si O Si O Si O O O Si O O O Si O Hf Hf O O Hf O Hf Hf O O Hf O O Hf O O O O O Hf Hf Hf O O O O O O Hf O Hf O O O Hf O Hf O Hf Hf Hf O O Hf O O O O O O Hf O O O O O O O O Hf O O O Hf Hf O O Hf Hf O O O O O Cs Cs Cs Ga Ga O Cs Cs O Cs O", "tags": "01110010100100101010101110010100001011001011010001100111001001001101110112221122112222222111111122212222122211122111112121111222112112212122211111111111111111", "positions_angstrom": [[5.513, 0.102, 5.702], [9.761, 0.69, 10.086], [10.388, 6.48, 12.397], [6.268, 7.052, 10.501], [1.048, 9.253, 6.466], [4.401, 6.578, 8.591], [4.317, 3.44, 9.875], [0.268, 1.223, 5.661], [5.709, 0.715, 12.97], [9.171, 1.807, 7.647], [7.974, 6.078, 5.533], [4.739, 1.931, 13.456], [6.774, 4.021, 6.512], [9.333, 6.546, 8.275], [8.077, 0.535, 12.113], [2.059, 8.61, 8.78], [9.609, 8.209, 14.282], [5.366, 3.629, 8.593], [9.516, 8.94, 11.651], [2.837, 3.448, 9.153], [5.13, 7.658, 9.527], [8.251, 4.642, 6.312], [4.188, 1.864, 10.468], [7.962, 6.935, 12.524], [4.268, 1.83, 15.012], [6.03, 10.327, 8.716], [4.247, 4.987, 6.548], [6.323, 0.135, 10.269], [10.263, 1.562, 8.8], [2.488, 8.802, 10.294], [8.074, 7.434, 7.72], [4.642, 2.486, 6.294], [9.298, 1.867, 6.027], [9.106, 3.44, 5.59], [0.107, 0.684, 12.746], [2.879, 0.58, 6.201], [6.606, -0.045, 11.858], [0.483, 6.456, 10.902], [4.71, 0.629, 8.176], [7.489, 8.835, 5.606], [3.306, 1.458, 12.824], [4.408, 0.924, 6.586], [1.56, 7.686, 11.014], [2.869, 1.353, 11.271], [7.22, 0.104, 7.663], [4.166, 3.166, 15.983], [5.75, 8.758, 8.479], [9.016, 5.047, 7.701], [2.831, 7.26, 6.645], [1.666, 2.428, 11.156], [2.416, 10.31, 10.89], [1.318, 0.357, 6.582], [1.547, 7.996, 7.372], [1.486, 3.563, 10.018], [1.217, 5.057, 10.589], [9.679, 6.552, 9.865], [7.268, 7.373, 6.287], [4.265, 6.544, 6.969], [6.329, 8.926, 12.331], [5.257, 3.793, 6.98], [1.049, 0.831, 8.119], [6.463, 7.311, 12.108], [5.643, 7.14, 6.326], [7.098, 10.354, 6.051], [4.68, 4.45, 10.992], [4.041, 8.375, 10.503], [0.276, 7.023, 7.655], [9.636, 0.107, 11.675], [5.405, 6.533, 13.035], [0.157, 3.089, 9.224], [8.124, 0.929, 5.389], [9.382, 7.75, 12.802], [0.496, 1.852, 18.407], [0.61, 1.546, 23.733], [0.611, 6.801, 23.731], [5.863, 2.699, 24.154], [7.898, 2.094, 18.483], [6.045, 3.156, 18.687], [9.364, 7.95, 24.156], [9.361, 9.386, 22.627], [0.579, 0.452, 20.018], [0.39, 9.682, 18.369], [2.355, 7.948, 24.157], [7.61, 6.802, 23.736], [7.61, 0.297, 22.146], [4.11, 0.296, 22.144], [2.36, 4.135, 22.634], [5.861, 7.95, 24.164], [9.361, 5.508, 24.104], [5.937, 4.408, 20.507], [5.736, 7.791, 16.993], [8.372, 7.074, 17.58], [5.556, 8.648, 18.784], [2.274, 8.675, 18.351], [9.373, 8.336, 18.793], [9.363, 9.571, 20.494], [7.614, 3.023, 22.34], [4.11, 5.548, 22.149], [0.614, 5.539, 22.152], [4.99, 5.114, 18.15], [0.612, 3.014, 22.342], [4.11, 6.799, 23.736], [5.858, 0.259, 24.101], [2.359, 9.384, 22.626], [5.588, 2.962, 16.766], [0.61, 8.263, 22.333], [2.363, 5.506, 24.106], [5.862, 4.139, 22.63], [4.063, 10.056, 18.472], [4.067, 0.781, 20.094], [6.821, 5.347, 15.234], [5.86, 9.387, 22.632], [9.364, 4.137, 22.633], [7.676, 5.67, 20.096], [6.174, 6.962, 19.813], [9.311, 4.322, 20.489], [2.112, 3.088, 18.695], [5.798, 9.695, 20.543], [2.358, 2.696, 24.162], [5.992, 1.624, 20.114], [4.111, 3.022, 22.345], [2.192, 1.739, 20.27], [2.426, 4.776, 20.124], [4.352, 5.74, 19.888], [4.063, 4.55, 15.134], [9.359, 0.256, 24.1], [4.111, 8.27, 22.347], [0.61, 0.29, 22.148], [9.268, 6.892, 20.22], [0.852, 7.188, 18.794], [7.609, 5.549, 22.152], [9.408, 1.597, 20.444], [6.65, 6.048, 17.027], [9.361, 2.698, 24.159], [5.859, 5.508, 24.104], [4.077, 2.6, 19.049], [7.611, 1.553, 23.729], [0.472, 5.666, 19.983], [7.61, 8.27, 22.345], [2.359, 0.254, 24.098], [4.109, 1.549, 23.73], [7.679, 0.522, 20.018], [2.28, 9.694, 20.446], [3.758, 7.488, 19.199], [5.67, 3.251, 13.293], [7.566, 9.53, 18.584], [0.334, 4.328, 18.514], [7.421, 9.517, 15.379], [3.382, 8.515, 13.832], [1.208, 0.633, 15.319], [9.497, 2.921, 19.069], [5.448, 4.969, 13.997], [2.765, 3.07, 16.815], [7.632, 3.992, 10.686], [0.69, 6.146, 15.709], [2.344, 8.491, 16.512], [8.174, 2.744, 14.984], [7.538, 4.664, 18.366]]}, "run_times": ["melt and quench of 2 cells with the learned potential PET-MAD, 64 runs (158 atoms): 3,193 to 6,081 s each on 4 vCPUs (AMD EPYC).", "r²SCAN relaxation, 125 runs (158 atoms): 126 to 1,366 s each on 16 vCPUs (AMD EPYC, Intel Xeon).", "HSE06 single point, 4 runs (158 atoms): 643 to 978 s each on 16 vCPUs (AMD EPYC, Intel Xeon)."]}